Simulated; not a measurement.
{"formula": "Ni2CuB2", "space_group": "P4/mbm", "property": "Bader charges", "method": {"name": "r²SCAN, with Bader's analysis of the density", "program": "our DFT code", "known_error": "In our tests on over 100 crystals, our DFT code's and VASP's mean charges of an element differed by 0.01 e in the median, and by about 0.3 e at most, in perchlorates, where our DFT code's match a calculation with all the electrons."}, "notes": ["A Bader charge is not an oxidation state: in a salt it's usually smaller, and in an alloy it also counts how the atoms share the space.", "Our own script averages the atoms' charges, and gives any maximum of the density on a bond between two like atoms of a non-metal or metalloid to those atoms.", "Electrons between the atoms, as in an electride, count as an atom's unless the density has a maximum there."], "values": {"mean_charges_e": {"Ni": 0.17, "Cu": 0.19, "B": -0.26}, "mean_basin_volumes_Å3": {"Ni": 9.1, "Cu": 9.6, "B": 7.3}}, "structure": {"cell": {"a": 5.565, "c": 2.733}, "sites": [["Ni", "4g", 0.1648, 0.6648, 0], ["Cu", "2b", 0, 0, 0.5], ["B", "4h", 0.3813, 0.8813, 0.5]], "relaxed_in": "r²SCAN", "starting_structure": "a calculated one from the Alexandria database"}, "ground_state": {"method": "r²SCAN", "program": "our DFT code", "energy_above_hull_meV_per_atom": 64, "magnetic_order": "none"}, "run_times": {"this_property": ["Our DFT code, r²SCAN single point with Bader charges (10 atoms, 1,078 k-points): 28 s on 4 vCPUs (AMD EPYC)."]}}